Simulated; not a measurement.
{"formula": "BaPt2SnSb", "space_group": "P4/nmm", "property": "plasma frequency and Fermi velocity", "method": {"name": "r²SCAN", "program": "The DFT code and BoltzTraP2 26.3.1", "known_error": "In our tests on 28 metals, its plasma frequencies missed the measured ones by 13% in the median and were mostly too high, most of all in the magnets Fe and FeSn, at 1.7 and 2.6 times the measured."}, "notes": ["BoltzTraP2 interpolated the bands from 576 irreducible k-points. The sums over the Fermi surface are at 300 K, without spin–orbit coupling. The plasma frequency is Drude's, unscreened. All electrons are taken to have one mean free path λ, which isn't calculated. Correlations that make electrons heavier are left out."], "caution": "The crystal's structure or ground state is in some doubt; see the notes after the results.", "structure": {"origin_choice": 2, "cell": {"a": 4.741, "c": 10.747}, "sites": [["Ba", "2c", 0.25, 0.25, 0.2453], ["Pt", "2a", 0.75, 0.25, 0], ["Pt", "2c", 0.25, 0.25, 0.6246], ["Sn", "2b", 0.75, 0.25, 0.5], ["Sb", "2c", 0.25, 0.25, 0.8766]], "relaxed_in": "r²SCAN", "starting_structure": "a calculated one from the Open Quantum Materials Database"}, "values": {"plasma_frequency_eV": 4.55, "rms_fermi_velocity_1e5_m_per_s": 6.31, "resistivity_times_mean_free_path_1e-16_ohm_m2": 16.2, "lowest_plasma_frequency_eV": 3.74, "highest_plasma_frequency_eV": 4.91, "resistivity_times_mean_free_path_along_best_axis_1e-16_ohm_m2": 13.4, "resistivity_times_mean_free_path_along_worst_axis_1e-16_ohm_m2": 27.8}, "ground_state": {"method": "r²SCAN", "program": "dft", "energy_above_hull_meV_per_atom": 13, "magnetic_order": "none"}, "notes_on_the_results": {"notes": ["The plasma frequency is 4.91 eV in the ab plane and 3.74 along c, with a root mean square of 4.55. On their own k-mesh, these sums have 0.48 states per eV and atom at the Fermi level.", "The resistivity times λ is 13.4 × 10⁻¹⁶ Ω m² in the ab plane and 27.8 along c, with a harmonic mean of 16.2.", "The remaining notes are on the crystal's structure and ground state.", "Another structure of this formula, one from OQMD in space group P2_1/m, lies 10 meV per atom below the crystal."]}, "run_times": {"this_property": ["r²SCAN single point with band energies (10 atoms, 196 k-points, bands at 40 k-points): 43 s on 4 vCPUs (Intel Xeon).", "r²SCAN single point with band energies, 6 runs (10 atoms, 196 k-points): from 19 s (bands at 98 k-points) to 54 s (bands at 320 k-points) on 16 vCPUs, summing to 3.0 min.", "BoltzTraP2, band interpolation and Boltzmann transport, 4 runs (10 atoms, 6 bands): from 5 s (40 irreducible k-points) to 8 s (576 irreducible k-points) on 4 vCPUs (AMD EPYC), summing to 24 s.", "Together these used 52 vCPU-minutes."]}}